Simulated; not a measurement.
{"formula": "La2NiPdO6", "space_group": "P2_1/c", "property": "orbital make-up of the electronic states", "method": {"name": "r²SCAN+U (U = 2.4 eV on Ni), with Löwdin's projections of the states", "program": "our DFT code", "known_error": "In our tests on eleven compounds of Cr to Ni, VASP's U, which acts on other orbitals than our DFT code's, gave the d states 1 to 9 points more of the valence edge, in one made the lowest empty state another band's, and moved the d states' centre up by up to 0.4 eV and the anion's p down by up to 0.6 in the five where those were compared, while another choice of orbitals often changes a share by 10 to 60% of itself."}, "notes": ["Our DFT code projects the states on free atoms' orbitals, made orthogonal by Löwdin's method, and our own script averages over energy, so counts and shares are approximate.", "A shell's centre is the mean energy of the middle 80% of its filled states, over all its element's atoms, and its marks are the means around their 10% and 90% points. Its count includes its share of the bonds, so a formally empty shell has one too.", "What a shell has below the lowest energy that is counted, as in the 2s bands of N, O and F, is left out, so its count can be short.", "Energies are from the valence-band top, and states are counted down to −12 eV. A shell may have gaps between its marks, so its centre is a mean and needn't be a level. Weight in a distant band can pull a mark far out, and the centre too.", "The U lowers the filled states of the shell that it acts on and raises the empty ones, so these figures depend on its size.", "The shares of the highest filled and the lowest empty state are means over any states that are degenerate with them. Those within 0.3 eV can differ, since a flatter band nearby can outweigh that state.", "The rest of the states lies in shells that aren't named, such as most elements' outer s, or in no orbital, as between the atoms. Most metals' empty p shells aren't projected on, so their neighbours' counts and shares take in part of that weight.", "The d shell of La is wide enough to take in part of the neighbours' states, so its weight in the filled states can be too high.", "The f shell of La is empty in the free atom, so its count is mixed in from other states, and its weight in the filled states depends much on the projection.", "The remaining notes are on the crystal's structure and ground state.", "In our tests on oxides of divalent Mn or Ni, the gap in r²SCAN with a U was mostly too narrow, by up to 1.8 eV.", "r²SCAN+U can choose the wrong magnetic order, or give one to a crystal that really has none."], "structure": {"cell": {"a": 5.564, "b": 5.619, "c": 9.641, "beta": 125.22}, "sites": [["La", "4e", 0.2403, 0.0441, 0.7495], ["Ni", "2a", 0, 0, 0], ["Pd", "2d", 0.5, 0, 0.5], ["O", "4e", 0.167, 0.2079, 0.4559], ["O", "4e", 0.2488, 0.7116, 0.4555], ["O", "4e", 0.3342, 0.0171, 0.2516]], "relaxed_in": "r²SCAN+U (U = 2.4 eV on Ni)", "starting_structure": "a calculated one from the Alexandria database"}, "values": {"filled_shells": {"La 5d": {"electrons_per_atom": 1.1, "centre_eV": -2.9, "lower_mark_eV": -5.1, "upper_mark_eV": -0.8}, "La 4f": {"electrons_per_atom": 0.2, "centre_eV": -1.94, "lower_mark_eV": -4.4, "upper_mark_eV": -0.5}, "Ni 3d": {"electrons_per_atom": 8.1, "centre_eV": -2.89, "lower_mark_eV": -5.3, "upper_mark_eV": -0.8}, "Pd 4d": {"electrons_per_atom": 7.9, "centre_eV": -3.63, "lower_mark_eV": -5.7, "upper_mark_eV": -0.4}, "O 2p": {"electrons_per_atom": 4.9, "centre_eV": -2.47, "lower_mark_eV": -5.2, "upper_mark_eV": -0.6}}, "shares_within_0.3_eV_of_the_valence_band_top_percent": {"O 2p": 62, "Pd 4d": 23, "Ni 3d": 9, "La 5d": 3, "La 4f": 1, "the rest": 3}, "shares_within_0.3_eV_of_the_conduction_band_bottom_percent": {"Pd 4d": 40, "O 2p": 38, "Ni 3d": 9, "La 5d": 2, "La 4f": 1, "the rest": 10}, "shares_of_the_highest_filled_state_percent": {"O 2p": 61, "Pd 4d": 20, "Ni 3d": 14, "La 4f": 1, "La 5d": 1, "the rest": 3}, "shares_of_the_lowest_empty_state_percent": {"Pd 4d": 39, "O 2p": 33, "Ni 3d": 13, "La 5d": 2, "La 4f": 1, "the rest": 11}}, "ground_state": {"method": "r²SCAN+U", "program": "our DFT code", "energy_above_hull_meV_per_atom": 0, "magnetic_order": "antiferromagnetic"}, "run_times": {"this_property": ["Our DFT code, r²SCAN+U single point with density of states (40 atoms, 45 k-points, 360-point k-mesh for the density of states, spin-polarised): 2.6 min on 16 vCPUs (AMD EPYC)."]}}